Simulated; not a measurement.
{"formula": "MnPO4", "space_group": "Pnma", "property": "magnetic ordering temperature, exchange couplings and magnons", "method": {"name": "r²SCAN+U (U = 1.7 eV on Mn) fit to collinear orders' energies, with a classical Monte Carlo", "program": "The DFT code and UppASD 6.0.2", "known_error": "On oxides and fluorides with a U it was mostly too low, and came within a quarter of the measured ordering temperature for 7 of 9 in our first test but only 1 of 11 in a second, where it gave 0.1 to 2 times the measured one, and it was far too high for a ferromagnetic iodide."}, "notes": ["The couplings are from the energies of collinear orders, with the relaxed crystal held. 15 runs were made, in cells of up to 48 atoms. The k-meshes have 16 to 36 points.", "The magnons are from linear spin-wave theory without anisotropy.", "The Curie–Weiss temperature is much rougher than an ordering temperature, and can have the wrong sign where couplings compete.", "A coupling's neighbours are the number of such pairs that an atom of its first site has, on average.", "With the same couplings, quantum spins S would have mean-field and Curie–Weiss temperatures (S + 1)/S times as large as these classical ones.", "With a U the couplings and magnons may still be too strong. Classical spins order too low, which can hide that in the temperature.", "The remaining notes are on the crystal's structure and ground state.", "In our tests on oxides, the gap in r²SCAN with a U missed measured ones by 0.5 eV on average, and was about as often too wide as too narrow.", "r²SCAN+U can choose the wrong magnetic order, or give one to a crystal that really has none."], "values": {"neel_temperature_K": 28, "mean_field_temperature_K": 43, "curie_weiss_temperature_K": -36, "model_keeps_the_order": true, "magnon_bandwidth_meV": 7.6, "fastest_magnon_speed_km_per_s": 3.0, "slowest_magnon_speed_km_per_s": 0.6, "mean_spins_with_what_they_induce_μB": {"Mn": 4.0}, "chief_couplings": [{"pair": "Mn–Mn", "distance_Å": 3.89, "neighbours": 4, "spins": "opposed", "J_meV": -2.22}, {"pair": "Mn–Mn", "distance_Å": 4.81, "neighbours": 2, "spins": "parallel", "J_meV": -0.81}, {"pair": "Mn–Mn", "distance_Å": 5.1, "neighbours": 2, "spins": "parallel", "J_meV": 0.72}, {"pair": "Mn–Mn", "distance_Å": 5.15, "neighbours": 2, "spins": "opposed", "J_meV": -0.68}, {"pair": "Mn–Mn", "distance_Å": 5.81, "neighbours": 2, "spins": "parallel", "J_meV": -0.34}, {"pair": "Mn–Mn", "distance_Å": 5.94, "neighbours": 2, "spins": "parallel", "J_meV": 0.87}]}, "measured": ["Measured on MnPO4 (phase not stated): Curie-Weiss temperature -53 K."], "structure": {"cell": {"a": 9.681, "b": 5.941, "c": 4.812}, "sites": [["Mn", "4c", 0.2134, 0.25, 0.0838], ["P", "4c", 0.4023, 0.25, 0.6012], ["O", "4c", 0.0583, 0.25, 0.8505], ["O", "4c", 0.3773, 0.25, 0.2872], ["O", "8d", 0.1673, 0.5476, 0.2477]], "relaxed_in": "r²SCAN+U (U = 1.7 eV on Mn)", "starting_structure": "a calculated one from the Open Quantum Materials Database"}, "ground_state": {"method": "r²SCAN+U", "program": "dft", "energy_above_hull_meV_per_atom": 16, "magnetic_order": "antiferromagnetic"}, "notes_on_the_results": {"notes": ["They are fitted to E = −Σ J e·e over pairs of unit vectors, so a positive J favours parallel spins. There are 7 couplings, out to 6.3 Å, which take in those of longer bonds. Of the couplings, 1 is too small to tell from none, and taken as none. The fit misses the energies by 0.04 meV per spin, where those energies span 10 meV per spin.", "All of one atom's couplings add up to: Mn +11.1 meV. In such a sum each counts as positive where it favours this order. In the model, parallel spins lie 10 meV per spin above this order, with the structure held.", "In the model this order is stable against every small turn, so no spiral, canting or other order lies lower.", "The remaining notes are on the crystal's structure and ground state.", "The crystal lies 16 meV per atom above another structure of this formula, one built by analogy with a form of MnAsO₄, in space group P2_1/c."]}, "run_times": {"this_property": ["r²SCAN+U single point, 4 runs (24 atoms, 36 k-points, spin-polarised): 34 to 51 s each on 4 vCPUs (AMD EPYC), summing to 2.8 min.", "r²SCAN+U single point, 11 runs (48 atoms, 16 k-points, spin-polarised): 14 to 51 s each on 16 vCPUs, summing to 4.6 min.", "UppASD, classical Heisenberg Monte Carlo temperature scan with the model's ground state and spin waves (4 spins and 28 couplings per cell, supercells of some thousands of spins): 25 s on 16 vCPUs (AMD EPYC).", "Together these used 91 vCPU-minutes."]}}